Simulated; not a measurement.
{"formula": "Ba3InCmS6", "space_group": "R-3c", "property": "refractive index and optical absorption", "method": {"name": "r²SCAN+rVV10 by independent particles, moved to HSE06's gap, without excitons, local fields, phonons or spin–orbit coupling", "program": "dft", "known_error": "We have no test on magnets, and in our tests on 54 other crystals with direct gaps over 1.2 eV, it missed the refractive index measured below the gap by 3% on average."}, "notes": ["In a magnet one shift for all transitions is crude, and those within an ion's own shell, which colour many such crystals, are missing. If p, d or f levels of Cm form a band edge, spin–orbit coupling mixes them, which can brighten a weak or forbidden transition, though not one that parity forbids. r²SCAN+rVV10 misplaces the f levels of Cm, so the transitions from or to them are unreliable.", "The onsets share the error of HSE06's gap. We have no test on such magnets, and in our tests on four magnetic dioxides of actinides HSE06 missed the measured gap by 0.3 eV on average.", "Coordinates of k are in the reciprocal axes of the conventional cell.", "The remaining notes are on the crystal's structure and ground state.", "Nearly all the compounds of Cm from which the hull is built are copies of like elements' compounds, so a missing competing phase is likelier than usual.", "The gap in r²SCAN+rVV10 is typically 20 to 30% too narrow, by our tests.", "r²SCAN+rVV10 can choose the wrong magnetic order, or give one to a crystal that really has none."], "caution": "The crystal's structure or ground state is in some doubt; see the notes after the results.", "values": {"refractive_index_at_long_wavelengths": 2.35, "electronic_permittivity": 5.52, "refractive_index_at_589_nm": 2.47, "refractive_index_at_589_nm_by_polarisation": {"across c": 2.43, "along c": 2.54}, "birefringence_at_long_wavelengths": 0.085, "birefringence_at_589_nm": 0.108, "abbe_number": 15, "onset_of_direct_absorption_at_1_per_μm_eV": 3.52, "onset_above_band_gap_eV": 0.14, "onset_of_direct_absorption_at_10_per_μm_eV": 3.78, "direct_absorption_at_589_nm_per_μm": 0, "efficiency_of_an_ideal_solar_cell_0.5_μm_thick_by_direct_absorption_percent": 1.2}, "structure": {"cell": {"a": 12.116, "c": 13.904}, "sites": [["Ba", "18e", 0.3802, 0, 0.25], ["In", "6b", 0, 0, 0], ["Cm", "6a", 0, 0, 0.25], ["S", "36f", 0.0274, 0.1848, 0.3846]], "relaxed_in": "r²SCAN+rVV10", "starting_structure": "a guess, made by putting other elements into another crystal's structure, with its cell estimated from like compounds, by learned potentials and a fit to DFT's volumes"}, "ground_state": {"method": "r²SCAN+rVV10", "program": "dft", "energy_above_hull_meV_per_atom": 0, "magnetic_order": "antiferromagnetic", "kind_of_order_is_decided_in_this_method": false}, "notes_on_the_results": {"notes": ["Every transition is moved up by 0.63 eV, which makes the least direct gap 3.48 eV, as in HSE06. The band gap in HSE06 is 3.38 eV, and without phonons nothing is absorbed between the two.", "The transition across r²SCAN+rVV10's least direct gap, at a point near k = (0, 0, 0.82), is weak: its Kane energy 2|p|²/m is 0.12 eV, as a mean over polarisations (0.00 across c and 0.35 along c). The first transition at that point whose mean Kane energy is 1 eV or more lies 0.37 eV higher.", "The polarisations' onsets lie close together: their spread, from where one reaches 1 per μm to where all do, is 0.08 eV.", "Up to 10 eV, the mean ε₂, smoothed by 0.1 eV, has a peak of 11 at 6.5 eV.", "The remaining notes are on the crystal's structure and ground state.", "The magnetic order is undecided, since the lowest states are too close to rank with confidence."]}, "run_times": {"this_property": ["HSE06 single point with band energies (22 atoms, 3×3×3 k-mesh, bands at 6 k-points, spin-polarised): 12 min on 16 vCPUs (Intel Xeon).", "r²SCAN+rVV10 single point with independent-particle optics, 2 runs (22 atoms, 80 k-points, spin-polarised): 2.2 min (1 k-point for the optics, 100 empty bands) and 25 min (160 empty bands, k·p interpolation between the k-points) on 16 vCPUs (Intel Xeon).", "Together these used 10 vCPU-hours."]}}